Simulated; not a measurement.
{"property": "capture of carriers at a defect's level", "host": "4H-SiC", "formula": "SiC", "space_group": "P6_3mc", "defect": "Al on a site of Si next to an interstitial H", "symbol": "Al_Si–H_i", "level": "(-1/-2)", "lies_on": "the quasi-cubic site of Si", "series": ["Capture at the levels of Al_Si–H_i in 4H-SiC", "Capture at the (-1/-2) level of Al_Si in 4H-SiC, alone and with a neighbouring defect", "Capture at the (-1/-2) level of H_i in 4H-SiC, alone and with a neighbouring defect"], "method": "Every value is calculated by DFT, and not measured, in our plane-wave PAW DFT code. Each is under its method's name: the screened hybrid HSE06; DD-r²SCAN, which is r²SCAN with a share of 1/ε∞ = 0.151 of unscreened exact exchange; the middle-range hybrid HISS; or plain r²SCAN, whose gap is too narrow. The cell has 160 sites, on r²SCAN's lattice, with a shifted 2×2×2 k-mesh and smooth cutoffs centred on 480 eV (HSE06 and HISS) and 510 eV (DD-r²SCAN and r²SCAN). Each charge's start came from a search of many sites, shapes and spins in r²SCAN and HSE06, on an earlier build. HSE06 relaxed those starts. To find two states that a downhill path joins, one charge's structure is then given the other charge and relaxed. Each method relaxed both states at those spins, and followed each along the line through the minima, with closed shells kept unpolarised. Lower electronic states were searched for at both minima's structures, and not at the other points. The points take a looser SCF tolerance than the default, which moved a test's energy by under 0.2 meV. Where the carrier leaves its orbital on the defect, the difference of the two curves is extended as a straight line. Levels have Kumagai and Oba's correction (Phys. Rev. B 89, 195205), and count from that method's own band edges. The ions beyond the cell are added, as a second vibration that a point charge displaces, to the relaxation energies, Huang–Rhys factors, light, barriers and cross-sections. Cross-sections follow Alkauskas, Yan and Van de Walle (Phys. Rev. B 90, 075202), on each method's anharmonic curves. All take HSE06's electron–phonon coupling with the bands within 26 meV of the edge, uncorrected for the cell's charge, and a point charge's Sommerfeld factor at HSE06's harmonic mean mass. That analysis is by our own code. There is no spin–orbit coupling, dispersion term, vibrational entropy or narrowing of the gap by vibrations.", "lab_check": {"result": "This kind missed most of the marks that were set before it was compared with measurements. Only its levels passed. The figures are HSE06's, mostly for Si, Ge and GaN, and no gate oxide or silicon nitride was checked.", "levels": "Passed in HSE06 and DD-r²SCAN, and missed in the other two. 55 of 57 were found, and missed by 0.13 eV on average (10% of the gap), and by up to 0.67. DD-r²SCAN's missed by 0.13, HISS's by 0.18 and r²SCAN's by 0.28. Differences within a host missed by 0.14 eV, which is 90% of their mean size, though those over 0.2 eV had the right sign in 93% of pairs. The only three in oxides (Ga₂O₃ and ZnO) were all about 0.4 eV too shallow (34 to 71% of their depth). HSE06's gaps of GaN and AlN are 8% too narrow, and the other hybrids' 5 to 16% too wide. Oxides' gaps may be further off.", "relaxation_energies": "Missed. 20 were too large by 0.17 eV on average (53% of the measured mean), as an offset and not a factor, and the other hybrids' were larger still. In GaN about 0.07 eV of that comes from how the measured ones are defined. Changes within a host were good to 28%, and those over 0.1 eV had the right sign in 96% of pairs. Ten phonon energies were 37% too low, largely as they leave out the ions beyond the cell.", "light": "Missed. All 16 energies were too low, by 0.45 eV on average (17%; DD-r²SCAN's missed by 12% and HISS's by 11%) and by up to 1.3 in ZnO, though changes over 0.2 eV within a host all had the right sign. Ten widths in GaN were within 11% on average, but their order was unreliable.", "cross_sections": "Missed badly. 30 of 44 got a value. The 16 that release under three times their relaxation energy were off by a median factor of 10, and by up to 10⁵. The other 14 were off by a median factor of about 6,000, and by up to 10¹⁰ or more, nearly all too low, as were all 7 at attractive centres.", "barriers": "Missed. The cross-sections' own had a value for only 11, which missed by 0.02 eV on average, or as much as their size. Of the 16 classical barriers on the curves, 8 were under 0.1 eV, and the rest were 0.12 to 2.3 eV. So a high barrier or a small cross-section here doesn't show that the real capture is slow."}, "known_error": "A random sample, of 69 levels of 25 defects, was repeated in HSE06 in a cell about twice as large, at one k-point. In gaps over 2 eV the levels moved by 0.3% of the gap on average, the relaxation energies by 1.5% of their mean and the barriers by 5% of theirs. In narrower gaps those were 1.3%, 7% and 27%, the last mostly in a few cases. Cross-sections typically moved under twofold, but at worst by over 10⁵ (in Ge). By the later, fuller set of those repeats, about one in nine distances between the minima, and one in seven Huang–Rhys factors, moved by 10% or more. Searching 26 crossings in all coordinates changed their barriers by about 20% of their mean, and lowered 5 by over 0.1 eV. In a small cell, VASP's HSE06 repeated 172 sums of the two relaxation energies to 0.3% of their mean in the wider gaps, and to 0.5% in the narrower. In one more it ended in another electronic state, and was 55% higher. A barrier that rests on an extended curve is rough. Searching 61 defects again, with three times the random moves, found a lower state at 7 of their 183 stable charges (4%).", "definitions": "Q is the mass-weighted distance along the straight line from the higher charge's minimum (x = 0) to the lower's (x = 1). A charge's relaxation energy is its energy at the other's structure above its own minimum. Its phonon energy is from the cell's curvature along Q about that minimum, and its Huang–Rhys factor counts the phonons in its relaxation. A barrier on the curves is the least classical energy at which the two states meet, with the carrier at its band's edge. Tunnelling or a crossing off the line can make a real activation energy far lower, and a repulsive centre's field adds to it. Marcus's is (released − λ)²/4λ, for the mean relaxation energy λ, where the two are within twofold. A capture is inverted if it releases more than the final charge's relaxation energy. Light's energies are vertical ones, between the level and that band's edge. They're given where they lie in the gap and both charges keep the carrier on the defect, and don't show that it glows. A width is at half height, for a Gaussian. It takes one vibration along the line for all those in the cell, and so is narrower than they would give wherever soft and stiff ones both take part. A cross-section is for direct capture by many phonons alone, into one final structure, and is the coefficient over √(3kT/m), with the density-of-states mass. It leaves out capture through excited or hydrogen-like states, other vibrations, Auger capture and light, so a real one can be far larger. The carrier is taken to be in its band, though many oxides trap holes by themselves. A host's atom between the sites, with an empty site beside it, has sometimes just swung aside by about 1 Å, with its bonds whole. A small v is a vacancy.", "notes_with_values_in_HSE06_unless_they_name_another_method": ["Some of these results are doubtful; see the notes after them."], "band_gap_eV": {"HSE06": 3.14, "DD-r²SCAN": 3.5, "HISS": 3.68, "r²SCAN": 2.61}, "level_above_valence_band_eV": {"HSE06": 1.64, "DD-r²SCAN": 1.75, "HISS": 1.91, "r²SCAN": 1.23}, "distance_between_the_minima_u½Å": {"HSE06": 1.1, "DD-r²SCAN": 1.13, "HISS": 1.16, "r²SCAN": 1.07}, "longest_move_of_an_atom_Å": {"HSE06": 0.26, "DD-r²SCAN": 0.25, "HISS": 0.27, "r²SCAN": 0.22}, "part_of_each_relaxation_energy_from_ions_beyond_the_cell_eV": 0.09, "states": [{"charge": -1, "net_spin_μB": 1, "structure_in_HSE06": "One Al lies on a 4-fold site of Si, with 4 C at 1.97 to 1.99 Å and 1 H at 2.39 Å. One H lies between the sites, with 3 Si at 1.94 to 2.02 Å and 4 C at 2.06 to 2.30 Å. Those two atoms are 2.39 Å apart.", "relaxation_energy_eV": {"HSE06": 0.68, "DD-r²SCAN": 0.68, "HISS": 0.79, "r²SCAN": 0.58}, "phonon_energy_meV": {"HSE06": 64, "DD-r²SCAN": 64, "HISS": 67, "r²SCAN": 61}, "Huang_Rhys_factor": {"HSE06": 9.8, "DD-r²SCAN": 10.0, "HISS": 11.0, "r²SCAN": 8.8}}, {"charge": -2, "net_spin_μB": 0, "structure_in_HSE06": "One Al lies on a 4-fold site of Si, with 4 C at 1.98 to 1.99 Å. One H lies between the sites, with 3 Si at 1.74 to 1.78 Å. Those two atoms are 2.60 Å apart.", "relaxation_energy_eV": {"HSE06": 0.82, "DD-r²SCAN": 0.84, "HISS": 0.94, "r²SCAN": 0.72}, "phonon_energy_meV": {"HSE06": 76, "DD-r²SCAN": 75, "HISS": 78, "r²SCAN": 72}, "Huang_Rhys_factor": {"HSE06": 10.0, "DD-r²SCAN": 11.0, "HISS": 12.0, "r²SCAN": 9.4}}], "electron_capture": {"reaction": "Al_Si–H_i(-1) + e⁻ → Al_Si–H_i(-2)", "centre": "repulsive", "energy_released_eV": {"HSE06": 1.5, "DD-r²SCAN": 1.75, "HISS": 1.77, "r²SCAN": 1.37}, "Marcus's_barrier_eV": {"HSE06": 0.19, "DD-r²SCAN": 0.32, "HISS": 0.24, "r²SCAN": 0.2}, "emitted_light_eV": {"HSE06": 0.69, "DD-r²SCAN": 0.91, "HISS": 0.83, "r²SCAN": 0.66}, "its_width_at_0_K_eV": {"DD-r²SCAN": 0.59, "HISS": 0.62}, "absorbed_light_that_frees_the_carrier_eV": {"HSE06": 2.18, "DD-r²SCAN": 2.43, "HISS": 2.56, "r²SCAN": 1.95}, "direct_multiphonon_cross_section_at_300_K_cm²": {"HSE06": 6.9e-18, "DD-r²SCAN": 1.2e-18, "HISS": 3.4e-18, "r²SCAN": 6.6e-18}, "its_range_among_the_hybrids_in_decades": 0.8, "in_HSE06": {"coupling_eV_per_u½Å": 0.065, "coupling_taken_at": "Al_Si–H_i(-2)", "Sommerfeld_factor_at_300_K": 0.014, "coefficient_at_300_K_cm³_per_s": 1.4e-10, "cross_section_cm²": {"150 K": 1.5e-18, "450 K": 1.7e-17}, "its_activation_energy_near_300_K_eV": 0.06}}, "hole_capture": {"reaction": "Al_Si–H_i(-2) + h⁺ → Al_Si–H_i(-1)", "centre": "attractive", "energy_released_eV": {"HSE06": 1.64, "DD-r²SCAN": 1.75, "HISS": 1.91, "r²SCAN": 1.23}, "barrier_rests_on_an_extended_curve_in": "HSE06, DD-r²SCAN, HISS and r²SCAN", "Marcus's_barrier_eV": {"HSE06": 0.27, "DD-r²SCAN": 0.32, "HISS": 0.32, "r²SCAN": 0.13}, "emitted_light_eV": {"HSE06": 0.96, "DD-r²SCAN": 1.07, "HISS": 1.12, "r²SCAN": 0.65}, "its_width_at_0_K_eV": {"HSE06": 0.48, "DD-r²SCAN": 0.48, "HISS": 0.52, "r²SCAN": 0.44}, "absorbed_light_that_frees_the_carrier_eV": {"HSE06": 2.45, "DD-r²SCAN": 2.59, "HISS": 2.85, "r²SCAN": 1.95}, "doubts_on_the_cross_section": "An attractive centre often captures much faster through its hydrogen-like states.", "direct_multiphonon_cross_section_at_300_K_cm²": {"HSE06": 1e-17, "DD-r²SCAN": 2.3e-18, "HISS": 2.7e-18, "r²SCAN": 3.3e-16}, "its_range_among_the_hybrids_in_decades": 0.6, "in_HSE06": {"coupling_eV_per_u½Å": 0.011, "coupling_taken_at": "Al_Si–H_i(-1)", "Sommerfeld_factor_at_300_K": 27.0, "coefficient_at_300_K_cm³_per_s": 9.2e-11, "cross_section_cm²": {"150 K": 1.6e-17, "450 K": 1.1e-17}, "its_activation_energy_near_300_K_eV": 0.0}}, "agreement_between_methods": {"the_level_lies": {"in the gap's upper half": "HSE06, DD-r²SCAN and HISS", "in the gap's lower half": "r²SCAN"}, "the_lower_barrier_on_the_curves_is": {"the electron's": "HSE06, DD-r²SCAN, HISS and r²SCAN"}, "the_electron's_capture_is": {"inverted": "HSE06, DD-r²SCAN, HISS and r²SCAN"}, "the_hole's_capture_is": {"inverted": "HSE06, DD-r²SCAN, HISS and r²SCAN"}, "range_of_λ_among_the_hybrids_as_percent_of_its_mean": 15}, "atoms_in_HSE06": {"orbital_that_takes_the_carrier": "By Löwdin's projections at x = 0.5 and one k-point, which can make like atoms differ, it has 39% on H1 (mostly s), and 4% on the half of the atoms that is furthest from the defect.", "bonds_and_near_distances_that_change_most_Å_from_-1_to_-2": ["Si3–H1 2.016 → 1.740", "Si3–C11 1.902 → 1.981", "Si1–C9 1.900 → 1.968", "Si2–C10 1.901 → 1.968", "Si4–C7 1.879 → 1.852", "C8–Si5 1.878 → 1.852"], "columns": "atom | place at x = 0, in Å from the defect's middle | move to x = 1, in Å | moments at x = 0 and 1, in μB | Bader charges likewise", "nearest_atoms": ["Al1 | 0.74 -0.43 0.83 | -0.01 0.01 -0.01 | 0.02 0.00 | 2.38 2.38", "H1 | -0.74 0.43 -0.83 | -0.07 0.04 -0.25 | 0.27 0.00 | -0.14 -0.73", "Si1 | -0.81 -1.31 -1.69 | 0.00 0.09 0.03 | 0.06 0.00 | 2.84 2.85", "Si2 | 0.73 1.36 -1.69 | -0.08 -0.04 0.03 | 0.06 0.00 | 2.84 2.85", "C1 | 2.35 -1.36 0.17 | 0.00 0.00 0.00 | 0.01 0.00 | -2.91 -2.91", "C2 | 0.74 -0.43 2.81 | 0.00 0.00 0.00 | 0.00 0.00 | -2.91 -2.91", "C3 | 0.74 1.45 0.18 | 0.01 0.01 0.02 | 0.05 0.00 | -2.86 -2.89", "C4 | -0.88 -1.36 0.18 | 0.00 -0.01 0.02 | 0.05 0.00 | -2.86 -2.89", "Si3 | -2.32 1.34 -1.70 | 0.09 -0.05 0.03 | 0.06 0.00 | 2.83 2.85", "C5 | -2.34 1.35 0.21 | -0.01 0.01 0.02 | 0.04 0.00 | -2.83 -2.84", "C6 | 0.76 -0.44 -2.34 | 0.03 -0.02 -0.02 | 0.04 0.00 | -2.83 -2.86", "C7 | -0.80 2.26 -2.35 | 0.00 0.04 -0.03 | 0.03 0.00 | -2.85 -2.87", "C8 | -2.36 -0.43 -2.35 | -0.04 -0.02 -0.03 | 0.03 0.00 | -2.85 -2.86", "Si4 | -0.80 4.02 -1.69 | 0.00 0.01 -0.01 | 0.01 0.00 | 2.85 2.86", "Si5 | -3.88 -1.31 -1.70 | -0.01 0.00 -0.01 | 0.01 0.00 | 2.85 2.86", "C9 | -0.80 -3.10 -2.33 | 0.00 0.03 0.01 | 0.01 0.00 | -2.86 -2.85", "C10 | 2.28 2.24 -2.33 | -0.02 -0.01 0.01 | 0.01 0.00 | -2.86 -2.85", "C11 | -3.88 2.24 -2.33 | 0.03 -0.01 0.01 | 0.01 0.00 | -2.86 -2.84"]}, "curves_in_HSE06": {"columns": "x | Q in u½Å | the cell's energy in eV above its own minimum, of Al_Si–H_i(-1) | of Al_Si–H_i(-2). Brackets mark a point that the curve leaves out, as one charge's electrons are changing their state there or before it, and a dash one that wasn't obtained.", "points": ["-2.09 | -2.29 | 2.588 | (4.950)", "-1.52 | -1.67 | 1.396 | (3.653)", "-1.00 | -1.09 | 0.600 | 2.498", "-0.49 | -0.53 | 0.142 | 1.498", "0.00 | 0.00 | 0.000 | 0.729", "0.25 | 0.27 | 0.037 | 0.424", "0.50 | 0.55 | 0.148 | 0.195", "0.75 | 0.82 | 0.332 | 0.050", "1.00 | 1.10 | 0.587 | 0.000", "1.42 | 1.56 | 1.179 | 0.153", "1.83 | 2.00 | (1.786) | 0.615", "2.23 | 2.45 | – | 1.413", "2.64 | 2.90 | – | 2.610"]}, "host_crystal": {"primitive_cell_Å": ["3.0779 0.0000 0.0000", "-1.5390 2.6655 0.0000", "0.0000 0.0000 10.0772"], "supercell_matrix": [[0, 4, 0], [2, -1, -1], [-5, -2, 0]], "nearest_image_Å": 12.3, "means_over_directions_in_r²SCAN": {"optical_permittivity": 6.64, "static_permittivity": 10.0, "mean_longitudinal_optical_phonon_meV": 121}, "masses_of_one_band_and_valley_in_HSE06": {"electron": {"density_of_states": 0.35, "harmonic_mean": 0.34}, "hole": {"density_of_states": 1.6, "harmonic_mean": 0.68}}}, "notes_on_the_results": {"notes_with_values_in_HSE06_unless_they_name_another_method": ["Al_Si–H_i(-1) is never the lowest charge (a negative U), by at least 0.95 eV: 0 and -2 are equal at 2.59 eV from the valence band's edge.", "In the search for starts this pair at -2 lay above its separated parts at every Fermi level, so there it isn't bound, and would last only while they can't move."]}, "run_times": ["HSE06 relaxation and search for lower electronic states in our DFT code, 3 runs (161 atoms): 25 s each on one H100.", "HSE06 in our DFT code: both charges' relaxations, the points of both curves, and the searches for lower electronic states (161 atoms): 185 s on one H100.", "HSE06 relaxation of the perfect supercell, and band edges in the primitive cell, in our DFT code (160 atoms): 14 s on one H200.", "HSE06 electron–phonon couplings with the band edges in our DFT code (161 atoms): 144 s on one H100.", "DD-r²SCAN in our DFT code: both charges' relaxations, the points of both curves, and the searches for lower electronic states (161 atoms): 235 s on one H100.", "DD-r²SCAN relaxation of the perfect supercell, and band edges in the primitive cell, in our DFT code (160 atoms): 15 s on one H200.", "HISS in our DFT code: both charges' relaxations, the points of both curves, and the searches for lower electronic states (161 atoms): 224 s on one H100.", "HISS relaxation of the perfect supercell, and band edges in the primitive cell, in our DFT code (160 atoms): 38 s on one H200.", "r²SCAN in our DFT code: both charges' relaxations, the points of both curves, and the searches for lower electronic states (161 atoms): 1,037 s on 32 vCPUs (AMD EPYC 9755).", "r²SCAN relaxation of the perfect supercell, and band edges in the primitive cell, in our DFT code (160 atoms): 17 s on 32 vCPUs (AMD EPYC)."]}